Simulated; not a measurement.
{"formula": "K2SrNb6Cl18", "space_group": "R-3", "property": "electric field gradients and quadrupole couplings", "method": {"name": "r²SCAN", "program": "dft", "known_error": "In our tests on 74 crystals, 83 quadrupole couplings of various elements lay typically 10% from the measured ones, and within 25% four times in five, though small ones can be far off."}, "notes": ["The gradients are for atoms at rest. Vzz is the tensor's principal value of largest size. A coupling is the size of eQVzz/h, for the isotope's tabulated quadrupole moment Q (Stone, IAEA, INDC(NDS)-0833, 2021). A site's number counts its element's sites in the structure's order.", "The remaining notes are on the crystal's structure and ground state.", "The gap of a halide in r²SCAN is typically 25 to 35% too narrow, by our tests."], "values": {"sites": {"K": {"Vzz_1e21_V_per_m2": 0.83, "asymmetry": 0.0, "isotope": "39K", "quadrupole_coupling_size_MHz": 1.22, "highest_NQR_line_MHz": 0.608}, "Sr": {"Vzz_1e21_V_per_m2": 0.092, "asymmetry": 0.0, "isotope": "87Sr", "quadrupole_coupling_size_MHz": 0.678, "highest_NQR_line_MHz": 0.113}, "Nb": {"Vzz_1e21_V_per_m2": -8.03, "asymmetry": 0.05, "isotope": "93Nb", "quadrupole_coupling_size_MHz": 62.1, "highest_NQR_line_MHz": 10.4}, "Cl1": {"Vzz_1e21_V_per_m2": -7.66, "asymmetry": 0.75, "Vzz_axis": "at 88° to its shortest bond (to Nb)", "isotope": "35Cl", "quadrupole_coupling_size_MHz": 15.1, "highest_NQR_line_MHz": 8.24}, "Cl2": {"Vzz_1e21_V_per_m2": 10.1, "asymmetry": 0.45, "Vzz_axis": "towards a neighbouring Nb", "isotope": "35Cl", "quadrupole_coupling_size_MHz": 19.9, "highest_NQR_line_MHz": 10.3}, "Cl3": {"Vzz_1e21_V_per_m2": -8.51, "asymmetry": 0.65, "Vzz_axis": "at 87° to its shortest bond (to Nb)", "isotope": "35Cl", "quadrupole_coupling_size_MHz": 16.8, "highest_NQR_line_MHz": 8.98}}}, "structure": {"cell": {"a": 9.397, "c": 26.126}, "sites": [["K", "6c", 0, 0, 0.2777], ["Sr", "3a", 0, 0, 0], ["Nb", "18f", 0.029, 0.1924, 0.5455], ["Cl", "18f", 0.0341, 0.2255, 0.3917], ["Cl", "18f", 0.0425, 0.2758, 0.937], ["Cl", "18f", 0.0727, 0.248, 0.1667]], "relaxed_in": "r²SCAN", "starting_structure": "a measured one from the Crystallography Open Database"}, "ground_state": {"method": "r²SCAN", "program": "dft", "energy_above_hull_meV_per_atom": 0, "magnetic_order": "none"}, "notes_on_the_results": {"notes": ["By Löwdin's projections, Cl1's p orbital along the axis of Vzz holds 1.88 electrons, and the two across it 1.73 each on average; Cl2's p orbital along the axis of Vzz holds 1.74 electrons, and the two across it 1.91 each on average; Cl3's p orbital along the axis of Vzz holds 1.87 electrons, and the two across it 1.72 each on average. These counts move charge from anions to cations, so they compare only between sites with like neighbours, and to about 0.03 electron. In our tests an imbalance of under 0.2 electron followed the gradient poorly."]}, "run_times": {"this_property": ["r²SCAN single point with electric field gradients (27 atoms, 4×4×4 k-mesh): 9 s on 16 vCPUs (AMD EPYC).", "r²SCAN single point (27 atoms, 4×4×4 k-mesh): 17 s on 16 vCPUs (AMD EPYC).", "Together these used 6.9 vCPU-minutes."]}}